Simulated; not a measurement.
{"formula": "C11H18Cl3N2NbO2", "space_group": "P-1", "property": "effective masses", "method": {"name": "r²SCAN+rVV10 without spin–orbit coupling or phonons, as the bare bands' conductivity masses, averaged over each edge's carriers at 300 K", "program": "The DFT code and BoltzTraP2 26.3.1"}, "notes": ["A carrier's mass is the harmonic mean over directions.", "The distance to the next band is the least at one k-point, among the states within 0.1 eV of the edge.", "A density-of-states mass gives the effective density of states at 300 K, and can lie under the conductivity mass where a band isn't parabolic.", "Values are capped at 50 mₑ. A heavier mass is only rough, and the interpolation's noise can make it far too light.", "Coordinates of k are in the reciprocal axes of the conventional cell."], "caution": "The crystal's structure or ground state is in some doubt; see the notes after the results.", "values": {"electron_mass_mₑ": "over 50", "electron_masses_by_direction_mₑ": {"at 24° from [11−1]": "over 50", "at 10° from [1−11]": "over 50", "at 9° from [1−1−1]": "over 50"}, "electron_density_of_states_mass_mₑ": 16, "effective_density_of_conduction_states_at_300_K_per_cm3": 1.6e+21, "conduction_bottom_at": "zone-boundary point k = (0.5, 0, 0)", "distance_to_the_next_conduction_band_eV": 0.04, "hole_mass_mₑ": 10, "hole_masses_by_direction_mₑ": {"along b": 3.6, "at 7° from a": "over 50", "normal to the ab plane": "over 50"}, "hole_density_of_states_mass_mₑ": 11, "effective_density_of_valence_states_at_300_K_per_cm3": 8.7e+20, "valence_top_at": "zone-boundary point k = (0, 0.5, 0.5)", "distance_to_the_next_valence_band_eV": 0.0}, "structure": {"cell": {"a": 7.463, "b": 10.378, "c": 11.17, "alpha": 65.11, "beta": 80.12, "gamma": 84.08}, "sites": [["N", "2i", 0.0749, 0.2308, 0.4193], ["N", "2i", 0.1612, 0.2159, 0.3129], ["H", "2i", 0.0355, 0.9444, 0.4094], ["H", "2i", 0.0647, 0.4711, 0.2004], ["H", "2i", 0.1232, 0.1533, 0.6178], ["H", "2i", 0.1278, 0.3157, 0.8166], ["H", "2i", 0.1617, 0.7392, 0.3864], ["H", "2i", 0.2012, 0.0423, 0.5329], ["H", "2i", 0.1803, 0.6917, 0.8568], ["H", "2i", 0.1791, 0.7899, 0.0288], ["H", "2i", 0.2494, 0.8721, 0.7846], ["H", "2i", 0.329, 0.637, 0.0524], ["H", "2i", 0.343, 0.3143, 0.6205], ["H", "2i", 0.3564, 0.5289, 0.4059], ["H", "2i", 0.3542, 0.6155, 0.7019], ["H", "2i", 0.3598, 0.8484, 0.1522], ["H", "2i", 0.3949, 0.8006, 0.6007], ["H", "2i", 0.406, 0.1172, 0.9104], ["H", "2i", 0.4179, 0.3244, 0.3619], ["H", "2i", 0.4787, 0.2964, 0.8356], ["Nb", "2i", 0.3072, 0.186, 0.1828], ["C", "2i", 0.0255, 0.5274, 0.7131], ["C", "2i", 0.0338, 0.6477, 0.5917], ["C", "2i", 0.0906, 0.1131, 0.5485], ["C", "2i", 0.1351, 0.4081, 0.722], ["C", "2i", 0.1528, 0.6467, 0.4805], ["C", "2i", 0.2554, 0.407, 0.6124], ["C", "2i", 0.2627, 0.5271, 0.4922], ["C", "2i", 0.2832, 0.7628, 0.8504], ["C", "2i", 0.3024, 0.7482, 0.9869], ["C", "2i", 0.4453, 0.702, 0.6752], ["C", "2i", 0.4839, 0.8143, 0.1048], ["O", "2i", 0.4546, 0.8297, 0.9752], ["O", "2i", 0.4575, 0.7215, 0.794], ["Cl", "2i", 0.1147, 0.0617, 0.1178], ["Cl", "2i", 0.2574, 0.4091, 0.0028], ["Cl", "2i", 0.4461, 0.9663, 0.3286]], "relaxed_in": "r²SCAN+rVV10", "starting_structure": "a measured one from the Crystallography Open Database"}, "ground_state": {"method": "r²SCAN+rVV10", "program": "dft", "energy_above_hull_meV_per_atom": 244, "magnetic_order": "none"}, "notes_on_the_results": {"notes": ["Electrons, whose edge lies at the zone-boundary point k = (0.5, 0, 0): 100 mₑ at 24° from [11−1], 150 at 10° from [1−11] and 480 at 9° from [1−1−1], with a harmonic mean of 160. Their density-of-states mass, with all bands and valleys, is 15.7 mₑ. At the edge's own wavevector, the next band lies 0.09 eV higher. Among the states within 0.1 eV of the edge, that vertical distance falls to about 0.04 eV.", "Holes, whose edge lies at the zone-boundary point k = (0, 0.5, 0.5): 3.58 mₑ along b, 79 at 7° from a and 430 normal to the ab plane, with a harmonic mean of 10.2. Their density-of-states mass, with all bands and valleys, is 10.6 mₑ. At the edge's own wavevector, the next band lies 0.18 eV lower. Among the states within 0.1 eV of the edge, that vertical distance falls to zero.", "The remaining notes are on the crystal's structure and ground state.", "In our tests on crystals of molecules, so narrow a gap in r²SCAN+rVV10 was typically 25 to 40% narrower than HSE06's."], "on_the_method": {"known_error": "We have no test on crystals of molecules or on bands as narrow as its electrons' and holes', whose masses depend strongly on the functional, and whose real carriers often hop as small polarons."}}, "run_times": {"this_property": ["r²SCAN+rVV10 single point with band energies, 6 runs (74 atoms, 12 k-points): from 11 s (bands at 1 k-point) to 3.0 min (bands at 320 k-points) on 16 vCPUs, summing to 8.3 min.", "BoltzTraP2, band interpolation and Boltzmann transport (74 atoms, 4 bands, 396 irreducible k-points): 4 s on 4 vCPUs (AMD EPYC).", "Together these used 2.2 vCPU-hours."]}}